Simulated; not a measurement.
{"formula": "Mg3CdS4", "space_group": "P-43m", "property": "quasiparticle band gap", "method": {"name": "G₀W₀ from r²SCAN, without phonons or spin–orbit coupling, but for the values that name the coupling", "program": "dft", "known_error": "In our tests on 44 semiconductors without heavy atoms, none an oxide, G₀W₀ from r²SCAN missed the measured band gap by 0.15 eV on average, and was more often too wide."}, "notes": ["For the gap with spin–orbit coupling, each band edge is moved as the coupling moves it in r²SCAN.", "Excitons absorb light below this gap: by some tens of meV in a covalent semiconductor, by up to several tenths of an eV in an oxide, and by 1 to 4 eV where molecular ions or separate groups, such as NO₂⁻ or VO₄³⁻, hold them.", "The DFT code gives the quasiparticle levels, and our own scripts extrapolate them in plane waves and k-points and interpolate them onto a denser mesh of k-points.", "Coordinates of k are in the reciprocal axes of the conventional cell."], "caution": "Some of these results are doubtful; see the notes after them.", "structure": {"cell": {"a": 5.714}, "sites": [["Mg", "3c", 0, 0.5, 0.5], ["Cd", "1a", 0, 0, 0], ["S", "4e", 0.2567, 0.2567, 0.2567]], "relaxed_in": "r²SCAN", "starting_structure": "a calculated one, made by putting other elements into a structure from the Materials Project or the Crystallography Open Database and relaxing it with the learned potential PET-OMat"}, "values": {"band_gap_eV": 4.55, "gap_type": "direct, or nearly so", "valence_top_at": "Γ", "conduction_bottom_at": "Γ", "least_direct_gap_eV": 4.55, "numerical_error_eV": 0.06, "quasiparticle_weight_at_valence_top": 0.78, "quasiparticle_weight_at_conduction_bottom": 0.82, "gap_between_the_same_states_in_r²SCAN_eV": 3.29, "gap_between_the_same_states_with_bare_exchange_eV": 9.9, "band_gap_with_spin_orbit_eV": 4.53, "least_direct_gap_with_spin_orbit_eV": 4.53}, "ground_state": {"method": "r²SCAN", "program": "dft", "energy_above_hull_meV_per_atom": 24, "band_gap_eV": 3.29, "magnetic_order": "none"}, "notes_on_the_results": {"notes": ["Other k-points, in another valley or along a flat band, lie so near an edge in energy that whether the gap is direct is too close to tell. Taken at face value, the valence band is 0.02 eV lower at a point near k = (0.17, 0.17, 0.03) than at Γ.", "On 32 k-points, with the screening and the empty bands cut off at 100 eV, G₀W₀'s gap is an unconverged 4.37 eV. Extrapolating the mesh, from 16 and 32 points, changes that by +0.02 eV. Extrapolating the basis, by runs with harder PAW files and cutoffs of up to 260 eV on a coarser mesh, and by a remainder that is fitted to higher cutoffs in small cells, changes it by +0.17 eV. The numerical error is about ±0.06 eV, mostly from the basis."]}, "run_times": {"this_property": ["G₀W₀@r²SCAN quasiparticle energies with their ground state, 6 runs (8 atoms): from 5 s (2 k-points, 461 bands, 100 eV screening cutoff) to 30 s (2 k-points, 1,813 bands, 260 eV screening cutoff) on 4 vCPUs, summing to 96 s.", "r²SCAN single point with band energies (8 atoms, 54 k-points, bands at 3 k-points): 5 s on 4 vCPUs (Intel Xeon 6975P-C).", "r²SCAN+SOC single point with band energies (8 atoms, 54 k-points, with a search for the band edges over many further k-points): 13 s on 4 vCPUs (Intel Xeon 6975P-C).", "Together these used 7.6 vCPU-minutes."]}}